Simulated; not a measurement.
{"formula": "TlMn2SnO6", "space_group": "P1", "property": "Mössbauer parameters", "of": {"nucleus": "119Sn"}, "method": {"name": "r²SCAN", "program": "dft", "known_error": "In our tests its isomer shifts missed 27 measured ones by 0.12 mm/s on average, and its splittings were typically a quarter off, and too large for tin(II)."}, "notes": ["The parameters are for atoms at rest. Velocities are for the γ ray of 23.87 keV. They are calculated without the U, on the structure and in the magnetic order that r²SCAN+U gave. The splitting has the sign of eQVzz, for the excited level's tabulated quadrupole moment Q of −132 mb (Stone, IAEA, INDC(NDS)-0833, 2021).", "The hyperfine field rests on the calculated magnetic order, leaves out its orbital and dipolar parts, and isn't given as a value. At Sb in Pd₂MnSb it was 15% too large (Phys. Rev. C 13, OSTI 7362589).", "The isomer shift is against CaSnO₃ or SnO₂, from the density at the nucleus by a straight line that is fitted to the measured shifts of 27 sites. How well it ranks similar crystals hasn't been tested.", "Spin–orbit coupling is left out, which can move the gradients at and beside Tl and Sn. In our tests it moved some heavy elements' by next to nothing, and Bi's in Bi₂Se₃ by over half.", "The gradients are those of the magnetic state, whose order, uneven filling of the orbitals or slight distortion can give a site a gradient or an asymmetry that the structure's symmetry forbids.", "The remaining notes are on the crystal's structure and ground state.", "In our tests on oxides, the gap in r²SCAN with a U missed measured ones by 0.5 eV on average, and was about as often too wide as too narrow.", "r²SCAN+U can choose the wrong magnetic order, or give one to a crystal that really has none."], "caution": "The crystal's structure or ground state is in some doubt; see the notes after the results.", "values": {"sites": {"Sn": {"isomer_shift_mm_per_s": 0.3, "quadrupole_splitting_mm_per_s": -0.53, "Vzz_1e21_V_per_m2": 6.27, "asymmetry": 0.3, "Vzz_axis": "at 84° to its shortest bond (to O)", "contact_hyperfine_field_T": null}}}, "structure": {"cell": {"a": 5.303, "b": 5.369, "c": 5.68, "alpha": 62.28, "beta": 89.56, "gamma": 61.58}, "sites": [["Tl", "1a", 0, 0, 0], ["Mn", "1a", 0.2147, 0.5669, 0.6394], ["Mn", "1a", 0.7309, 0.5382, 0.1887], ["Sn", "1a", 0.5181, 0.9628, 0.5539], ["O", "1a", 0.1356, 0.4289, 0.3923], ["O", "1a", 0.3303, 0.7243, 0.8408], ["O", "1a", 0.4187, 0.7498, 0.3776], ["O", "1a", 0.589, 0.0541, 0.8575], ["O", "1a", 0.7998, 0.0696, 0.3515], ["O", "1a", 0.9294, 0.4956, 0.8383]], "relaxed_in": "r²SCAN+U (U = 1.7 eV on Mn)", "starting_structure": "a calculated one from the Alexandria database"}, "ground_state": {"method": "r²SCAN+U", "program": "dft", "energy_above_hull_meV_per_atom": 95, "magnetic_order": "antiferromagnetic"}, "notes_on_the_results": {"notes": ["At Sn the calculation gives a contact hyperfine field of size 0.1 T.", "By Löwdin's projections, Sn's valence shell holds 0.86 s and 1.50 p electrons, of which the p orbital along the axis of Vzz holds 0.49 electrons, and the two across it 0.50 each on average. These counts move charge from anions to cations, so they compare only between sites with like neighbours, and to about 0.03 electron. In our tests an imbalance of under 0.2 electron followed the gradient poorly. In a few test crystals an s electron was worth about +3.6 mm/s of shift, and a p electron −0.4.", "The remaining notes are on the crystal's structure and ground state.", "The electrons with a U may settle in several states, and this is the lowest that a search found in this cell."]}, "run_times": {"this_property": ["r²SCAN single point, 3 runs (20 atoms, spin-polarised): from 36 s (36 k-points) to 6.1 min (360 k-points) on 16 vCPUs (Intel Xeon), summing to 11 min.", "r²SCAN single point with electric field gradients, 2 runs (20 atoms, spin-polarised): 4.1 min (360 k-points) and 8.4 min (770 k-points) on 16 vCPUs (Intel Xeon).", "Together these used 6.3 vCPU-hours."]}}